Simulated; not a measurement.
{"formula": "Au12Ge", "space_group": "Im-3", "property": "relaxed structure and formation energy", "method": {"name": "r²SCAN", "program": "dft", "known_error": "On alloys and other crystals with few anions or none in our tests, it missed measured formation enthalpies by 0.05 eV per atom and volumes by 1.5% on average. Its competing phases and elements may have used any of our builds. Put on one zero, their energies agreed within 0.13 meV per atom in nine of ten, but about one magnetic run in fifty ended in another state."}, "notes": ["A learned potential took the relaxation's first steps, and DFT finished it. No distortion of lower symmetry was looked for, except any that an order of spins or orbitals brings, so the crystal may be unstable against one.", "The values with spin–orbit coupling rest on a further run, with no atom moved. All the others leave it out.", "The hull is built from a list of measured and predicted phases of these elements, in the same method. Most of those were relaxed by a learned potential and then loosely by DFT, which in a few left the potential's cell as it was.", "In our tests the cohesive energies of 22 transition metals missed by 0.4 eV per atom on average, and a compound carries its elements' errors in proportion.", "The states at the Fermi level are averaged over about 0.1 eV.", "The formation energy is relative to fcc Au and diamond Ge.", "Our list of phases has no other structure of this formula, so none was compared."], "structure": {"cell": {"a": 7.749}, "sites": [["Au", "24g", 0, 0.1839, 0.3134], ["Ge", "2a", 0, 0, 0]], "relaxed_in": "r²SCAN", "before_relaxation": {"source": "a calculated one from the Alexandria database", "space_group": "Im-3", "cell": {"a": 7.837}, "sites": [["Au", "24g", 0, 0.1847, 0.3129], ["Ge", "2a", 0, 0, 0]]}}, "values": {"formation_energy_eV_per_atom": 0.081, "energy_above_hull_meV_per_atom": 81, "cohesive_energy_eV_per_atom": 3.38, "band_gap_eV": 0.0, "states_at_fermi_level_per_eV_per_atom": 0.36, "unenhanced_sommerfeld_coefficient_mJ_per_K2_per_mol_of_atoms": 0.84, "density_g_per_cm3": 17.39, "volume_Å3_per_atom": 17.89, "magnetic_order": "none", "formation_energy_with_spin_orbit_eV_per_atom": 0.083, "band_gap_with_spin_orbit_eV": 0.0, "states_at_fermi_level_with_spin_orbit_per_eV_per_atom": 0.37, "dimensions_of_bonding": 3, "is_polar": false, "nearest_neighbours_Å": {"Au–Ge": 2.82}, "neighbours": {"Au": "1 Ge at 2.82 Å and 10 Au at 2.84 to 2.99 Å", "Ge": "12 Au at 2.82 Å [icosahedron]"}, "lowest_mixture_of_other_formulas": [{"formula": "Au", "share_of_atoms": 0.923}, {"formula": "Ge", "share_of_atoms": 0.077}], "energy_above_that_mixture_meV_per_atom": 81}, "notes_on_the_results": {"notes": ["The relaxed crystal is itself among the listed phases, one from Alexandria.", "No lower state came from starting with parallel spins."]}, "run_times": {"relaxation_and_ground_state": ["The learned potential PET-MAD, first guess at the structure, which DFT may not use (13 atoms): 8 s on 4 vCPUs (AMD EPYC).", "r²SCAN single point, 5 runs (13 atoms): from 12 s (4×4×4 k-mesh, spin-polarised) to 72 s (8×8×8 k-mesh) on 4 vCPUs (Intel Xeon), summing to 3.7 min.", "r²SCAN relaxation (13 atoms, 6×6×6 k-mesh, 5 steps): 12 s on 16 vCPUs (Intel Xeon).", "r²SCAN single point with band energies (13 atoms, 6×6×6 k-mesh, bands at 57 k-points): 11 s on 16 vCPUs (Intel Xeon).", "r²SCAN single point with density of states (13 atoms, 5×5×5 k-mesh, 10×10×10 k-mesh for the density of states): 15 s on 16 vCPUs (Intel Xeon).", "r²SCAN+SOC single point with density of states (13 atoms, 5×5×5 k-mesh, 10×10×10 k-mesh for the density of states): 41 s on 16 vCPUs (Intel Xeon).", "Together these used 36 vCPU-minutes."]}}